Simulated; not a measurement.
{"formula": "BaAg2GaSn", "space_group": "Imm2", "property": "surface energy and work function", "of": {"face": "(0 0 1)", "terminations": ["Ba, with Ga at 1.32 Å beneath it as cut", "Ag, with Sn at 1.50 Å beneath it as cut"]}, "method": {"name": "r²SCAN on a slab", "program": "dft", "known_error": "In our r²SCAN tests, work functions were 0.2 eV too low on average and up to 0.7 (37 faces of 16 crystals), and five elements' mean surface energies within 21% of measurement; compounds' are untested."}, "notes": ["The surface stress is rough: in our test on one face of a metal, it went from 0.8 to 1.9 N/m with the mesh and the thickness.", "The cut breaks 27.2 Ba–Ag (3.57 to 3.92 Å), 9.1 Ba–Sn (3.64 Å) and 4.5 Ag–Ga (2.64 Å) bonds per nm², for the two new faces together.", "The slab's two sides differ, so its energy and stress are their means, and any pair of numbers is in the order of the terminations.", "The slab is bare and stoichiometric. A learned potential (PET-OMat) chose its cut and starting positions, from which r²SCAN relaxed it, with its middle held. A reconstruction may have been missed, and no other thickness was tried.", "The values leave out spin–orbit coupling."], "structure": {"cell": {"a": 4.615, "b": 4.773, "c": 11.417}, "sites": [["Ba", "2a", 0, 0, 0], ["Ag", "2a", 0, 0, 0.3845], ["Ag", "2b", 0, 0.5, 0.7279], ["Ga", "2a", 0, 0, 0.6155], ["Sn", "2b", 0, 0.5, 0.2532]], "relaxed_in": "r²SCAN", "starting_structure": "a calculated one from the Alexandria database", "slab": {"atoms": 15, "thickness_A": 17.1, "surface_cell": {"a": 4.62, "b": 4.77, "gamma": 90.0}}}, "values": {"mean_surface_energy_J_per_m2": 0.78, "work_function_eV": [1.99, 3.98], "mean_tensile_surface_stress_averaged_over_directions_N_per_m": 0.3, "outer_atoms_move_out_from_slab_middle_A": [{"Ba": -0.23}, {"Ag": -0.2}]}, "ground_state": {"method": "r²SCAN", "program": "dft", "energy_above_hull_meV_per_atom": 34, "magnetic_order": "none"}, "notes_on_the_results": {"notes": ["Another cut of this face gives 0.78 J/m², as the mean of its two sides."]}, "run_times": {"this_property": ["The learned potential PET-OMat, first guess at the structure, which DFT may not use (5 atoms): 6 s on 4 vCPUs (AMD EPYC).", "The learned potential PET-OMat, screening and relaxations of candidate slabs, 3 runs (at most 112 atoms): from 48 s (1 face) to 2.7 min (12 faces) on 16 vCPUs (AMD EPYC), summing to 4.4 min.", "r²SCAN relaxation in a fixed cell, 6 runs (cell with vacuum): from 17 s (15 atoms, 64 k-points, 4 steps) to 3.6 min (40 atoms, 24 k-points, 6 steps) on 16 vCPUs, summing to 12 min.", "r²SCAN single point, 10 runs: from 18 s (5 atoms, 2,160 k-points) to 11 min (60 atoms, 45 k-points, cell with vacuum) on 16 vCPUs, summing to 20 min.", "r²SCAN single point, 2 runs (5 atoms): 82 s (12×12×12 k-mesh) and 5.3 min (1,863 k-points) on 4 vCPUs (Intel Xeon).", "Together these used 10 vCPU-hours.", "These runs were for 6 cuts of its faces together."]}}